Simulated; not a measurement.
{"formula": "Rh2VAl", "space_group": "I4/mmm", "property": "magnetocrystalline anisotropy and orbital moments", "method": {"name": "r²SCAN with spin–orbit coupling, in the projected form, by second variation, summed by tetrahedra", "program": "dft", "known_error": "On 20 ferromagnetic metals in our tests, given their measured structures and orders, it had the measured easy direction for 16 and the anisotropy constant within a factor of two for 10, but another order can reverse its sign. r²SCAN has no unique form for spins that can tilt. On 60 random magnets with small cells, in the DFT code but with smearing, older PAW data and coarser k-meshes, the spin–orbit part in its multicollinear form, which we trust less, differed from the projected form's by a median of 21%, and had the other sign for 6. In the projected form, second variation came within 10% of self-consistent runs for 56 of the 58 of those that had both."}, "notes": ["The anisotropy field is 2K/M, the magnetic hardness is √(K/μ₀M²), and the bound on the energy product is for a coercivity as large as that field.", "The anisotropy is for 0 K, and includes the dipolar energy. We haven't tested the orbital moments against measurements.", "The remaining notes are on the crystal's structure and ground state.", "r²SCAN can give a metal moments that are too large, or that the real one lacks, and can choose the wrong order."], "structure": {"cell": {"a": 4.031, "c": 6.68}, "sites": [["Rh", "4d", 0, 0.5, 0.25], ["V", "2a", 0, 0, 0], ["Al", "2b", 0, 0, 0.5]], "relaxed_in": "r²SCAN", "starting_structure": "a calculated one from the Alexandria database"}, "values": {"anisotropy_constant_MJ_per_m3": 0.37, "anisotropy_energy_meV_per_magnetic_atom": 0.13, "easy_axis": "c", "direction_is_clear_of_the_k_point_error": true, "anisotropy_field_T": 4.2, "magnetic_hardness_parameter": 3.07, "bound_on_the_energy_product_kJ_per_m3": 10, "spin_magnetisation_T": 0.22, "orbital_moments_μB": {"spins along c": {"V": 0.012}, "spins along a": {"V": 0.003}}}, "ground_state": {"method": "r²SCAN", "program": "dft", "energy_above_hull_meV_per_atom": 46, "magnetic_order": "ferromagnetic"}, "notes_on_the_results": {"notes": ["Spin–orbit coupling is added to the collinear state by second variation. In r²SCAN the spin moments within atomic spheres are V 0.97 μB.", "The easy axis is c. Spins at right angles to it, along a, cost 0.127 meV per magnetic atom more, so K = 0.374 MJ/m³, to within about 0.065 from the k-points and how they are summed.", "In meV per magnetic atom, the energy along a less that along c is made of +0.106 from spin–orbit coupling in second variation with smearing, +0.021 from removing the smearing and −0.001 from the dipolar fields between the atoms (without a sample's shape). Half the change in each element's spin–orbit energy is Rh +0.116, V −0.016, Al +0.001. That splits what two elements cause together equally between them, and would add up to the first part if second order were exact.", "Orbital moments are means over a site's atoms, projected on orthogonalised (Löwdin) atomic orbitals, in second variation, and positive where parallel to the atom's spin.", "The dipolar part is summed over the spin density of the run without spin–orbit coupling. It leaves out each atom's field on itself, taking an atom to be all the points that lie nearest to it.", "In its projected form, r²SCAN sees the spin density only along the direction that is being tested, so a tilt of the spins away from that direction has no exchange field.", "The finest k-mesh has 5,832 points. The directions' energies are summed on it by tetrahedra, which have no smearing but converge more slowly with the k-mesh. The density, the spin and orbital moments and the elements' shares have a Gaussian smearing of 0.1 eV. The PAW data and the cutoff, of 495 eV, are the defaults of the DFT code."]}, "run_times": {"this_property": ["r²SCAN single point (4 atoms, 9×9×9 k-mesh, spin-polarised): 8 s on 4 vCPUs (Intel Xeon).", "NumPy and SciPy, dipolar sum over the spin density: 2 s on 4 vCPUs (Intel Xeon).", "r²SCAN single point with force-theorem magnetic anisotropy, continued from the converged state (4 atoms, 9×9×9 k-mesh, 18×18×18 k-mesh for the non-self-consistent bands, spin-polarised): 50 s on 4 vCPUs (Intel Xeon).", "Together these used 4.0 vCPU-minutes."]}}